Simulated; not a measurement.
{"formula": "Pt2Te3S", "space_group": "C2/m", "property": "electric field gradients and quadrupole couplings", "method": {"name": "r²SCAN+rVV10", "program": "dft", "known_error": "In our tests on 74 crystals, 83 quadrupole couplings of various elements lay typically 10% from the measured ones, and within 25% four times in five, though small ones can be far off."}, "notes": ["The gradients are for atoms at rest. Vzz is the tensor's principal value of largest size. A coupling is the size of eQVzz/h, for the isotope's tabulated quadrupole moment Q (Stone, IAEA, INDC(NDS)-0833, 2021). A site's number counts its element's sites in the structure's order.", "Spin–orbit coupling is left out, which can move the gradients at and beside Pt and Te. In our tests it moved some heavy elements' by next to nothing, and Bi's in Bi₂Se₃ by over half."], "caution": "Some of these results are doubtful; see the notes after them.", "structure": {"cell": {"a": 16.14, "b": 3.861, "c": 13.281, "beta": 130.89}, "sites": [["Pt", "4i", 0.2406, 0, 0.1218], ["Pt", "4i", 0.2598, 0, 0.6356], ["Te", "4i", 0.1156, 0, 0.1879], ["Te", "4i", 0.3646, 0, 0.5425], ["Te", "4i", 0.3669, 0, 0.0577], ["S", "4i", 0.1666, 0, 0.723]], "relaxed_in": "r²SCAN+rVV10", "starting_structure": "a calculated one from the Alexandria database"}, "values": {"sites": {"Pt1": {"Vzz_1e21_V_per_m2": null}, "Pt2": {"Vzz_1e21_V_per_m2": null}, "Te1": {"Vzz_1e21_V_per_m2": 2.2, "asymmetry": 0.74}, "Te2": {"Vzz_1e21_V_per_m2": -9.82, "asymmetry": 0.46}, "Te3": {"Vzz_1e21_V_per_m2": 7.66, "asymmetry": 0.69}, "S": {"Vzz_1e21_V_per_m2": -7.02, "asymmetry": 0.09, "Vzz_axis": "at 63° to its shortest bond (to Pt)", "isotope": "33S", "quadrupole_coupling_size_MHz": 11.8, "highest_NQR_line_MHz": 5.9}}}, "ground_state": {"method": "r²SCAN+rVV10", "program": "dft", "energy_above_hull_meV_per_atom": 69, "magnetic_order": "none"}, "notes_on_the_results": {"notes": ["In 10²¹ V/m², Vzz comes out as +7.72 (asymmetry 0.22) at Pt1 and +8.94 (asymmetry 0.07) at Pt2. That isn't given as a value, since it's what is left of large parts that cancel, on which our codes have disagreed.", "By Löwdin's projections, S's p orbital along the axis of Vzz holds 1.61 electrons, and the two across it 1.45 each on average. These counts move charge from anions to cations, so they compare only between sites with like neighbours, and to about 0.03 electron. In our tests an imbalance of under 0.2 electron followed the gradient poorly.", "At Te1, Te2 and Te3, a coarser mesh of k-points may change the gradient by up to a quarter, or by 0.04 × 10²¹ V/m² where it is small.", "The remaining notes are on the crystal's structure and ground state.", "Spin–orbit coupling takes the ground state's density of states at the Fermi level from 0.20 to 0.25 per eV per atom."]}, "run_times": {"this_property": ["r²SCAN+rVV10 single point with electric field gradients, 2 runs (12 atoms): 14 s (300 k-points) and 23 s (625 k-points) on 16 vCPUs (AMD EPYC).", "r²SCAN+rVV10 single point (12 atoms, 300 k-points): 26 s on 16 vCPUs (AMD EPYC).", "Together these used 17 vCPU-minutes."]}}